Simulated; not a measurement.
{"what": "Modifying a surface, as before an etch: added HF, on a rearranged form of amorphous Ta₂O₅ with OH", "coverage": "4 HF molecules in the cell, which is 3.1 per nm²", "series": "The coverage changes, through 1, 2, 4, 6 and 8 in the cell.", "method": "Plane-wave PAW DFT in our DFT code, with a smooth cutoff centred on 570 eV, a Γ-centred 2×2 mesh, a dipole correction, and Gaussian smearing of 0.02 eV, extrapolated to zero. Slabs and gases were relaxed in r²SCAN+rVV10. RPBE, rev-vdW-DF2 and HSE06 are single points on the r²SCAN+rVV10 structures and lattice, and of those only rev-vdW-DF2 has dispersion. The cell keeps the untreated lattice, so a modified layer can be strained. Energies have no zero-point, thermal or spin–orbit terms, and none is a barrier. Each slab's energy had a search for lower electronic states, spin-polarised ones included (a lighter one in HSE06). Each gas is the lowest of a few shapes, in each functional's own lowest spin, which needn't be the measured ground state.", "starting_surface": "Ta₂₄H₁₂O₆₆, over 127.0 Å². The slab was cut from a glass that the learned potential PET-MAD-S 1.6 quenched from the melt, and that r²SCAN+rVV10 relaxed to zero stress. Its lower part is held, and carries three split water molecules. That potential placed the water, and annealed the slab, and r²SCAN+rVV10 then chose among several forms. This is one patch of 1.3 nm² of one glass, whose sites differ from each other and from other patches'. All that, and any count in its name, describes the surface as it was first made. A further search with nothing added, on learned potentials and then in DFT, found a rearranged form, which is the start here. Its energy against the first, in eV a cell, is -1.00 in r²SCAN+rVV10, -0.46 in RPBE and -0.94 in rev-vdW-DF2. Back bonds broken: 5 Ta–O. New ones: 2 Ta–O. It has 2 fewer OH and 1 more H₂O. Some H has gone into the slab, down to 3.2 Å under the first form's top cation. Atoms other than H, N, O, S and halogens that lie over 1.2 Å from the first places that they best match: 1 Ta (up to 2.4 Å). A real surface needn't have this form.", "search": "Basin hopping with short anneals, on the learned potentials PET-MAD-XS and PET-MAD-S (1.6), which have no spin, tried 6,194 structures, with the added atoms on the surface, in its bonds and beneath it. From the lowest, 200 more were tried on another learned potential. The lowest from a search that began on the surface as it was first made was a start and a candidate too. The lowest structures at a neighbouring coverage (after a further search) and with other added elements were also tried here, first on a learned potential. The structure shown was missed by this coverage's own search, and found by a further search from a neighbouring coverage's lowest. The surface's own atoms could move, but none was added or lost. A structure didn't count if a molecule had come off (but for a hydride that hydrogen bonds hold), if two like added atoms had bonded, if one lay among the held atoms, or if it stood over 6 Å above the starting top. DFT calculated 25 of them and relaxed 15, with PET-MAD-S choosing the optimiser's steps. The lowest in this cell needn't be the real surface's form, nor one that it can reach.", "known_errors": "This surface's values haven't been checked against measurements. On elemental metals, r²SCAN+rVV10 overbound 14 measured adatoms by a mean 12% of their bonds (0.41 eV), and RPBE erred by 5%. Against nine measured enthalpies of reactions among main-group gases, the bare electronic energies were off by a mean 2% (0.16 eV) in r²SCAN+rVV10, 8% in RPBE, 5% in rev-vdW-DF2 and 2% in HSE06. Against four of tungsten's fluorides, which also lack spin–orbit coupling, r²SCAN+rVV10 overbound by a mean 7% (0.9 eV). Removal energies haven't been checked against measurements, and aren't etch rates. They can jump by several eV between coverages, with how well the hole heals. Of about 1,600 whose remaining atoms another calculation also reached, a fifth were over 10% lower with the rest in its lowest known form. RPBE's removal energies can be far below the others'. In one test each on Si, TiN and HfO₂, relaxing the slabs in RPBE at its own volume raised them by 1, 5 and 19% (up to 0.65 eV), which closed under a fifth of that difference. A second search, twice as hard and from another seed, ended over 0.05 eV a cell above or below the first in 3 of 78 plain overlayers, and in 33 of 76 rebuilt layers. Those 33 differed by a median 3% of the mean reaction energy (0.04 eV), and four by over 10%. On the same structures and one k-point, VASP differed from our DFT code by a mean 0.7% in both 173 reaction energies (0.01 eV) and 100 removal energies (0.03 eV). Lower structures can still have been missed. A rebuilt layer's shift of levels depends on the structure that its search ended in, which all the methods share. In 76 such layers a second search moved it by a mean 22% (0.24 eV) in r²SCAN+rVV10, and by up to 2 eV, with a change of sign. It moved 78 plain overlayers' shifts by a mean 4%, and seven of those by 0.05 to 0.5 eV.", "lowest_structure_in_r²SCAN+rVV10": "Back bonds broken in the cell: 3. Added atoms that lie beneath a neighbour, other than H on N, O or a halogen: 0. Atoms other than H, N, O, S and halogens that lie over 1.2 Å from the starting places that they best match: 1 Ta (up to 2.4 Å; 1 lifted by over 1.5 Å, and at most 1.7). Still whole: 0 of the 4 HF. New bonds among the surface's own atoms: 3 Ta–O. These changes count from the rearranged start. Of the back bonds of the surface as it was first made it breaks fewer (none), so some may only undo that rearrangement. New bonds to the starting surface's terminal groups aren't counted, though those can take part. Formed, and still on the surface: 3 H₂O (1 bonded to an atom of the surface).", "reaction_energies_eV (negative is downhill)": [{"reaction": "HF(g) → HF(surface, split or whole)", "mean_from_the_starting_surface": {"r²SCAN+rVV10": -1.33, "RPBE": -0.99, "rev-vdW-DF2": -1.21, "HSE06": -1.2}, "methods_on_its_sign": "they agree", "mean_from_2_to_4_in_the_cell": {"r²SCAN+rVV10": -1.35, "RPBE": -1.08, "rev-vdW-DF2": -1.24, "HSE06": -1.28}}], "taking_off_an_atom": {"about": "The energy to take one atom of the surface into the gas, alone or with ligands from within 5 Å. PET-MAD-S ranked up to 12 unlike atoms that have enough within that reach, mostly with only their own and the nearest others, and DFT relaxed what the easiest of those left behind. That had no further search, so each value is an upper bound on its reaction's energy in this cell. A lone atom was taken from a modified site. Bonds and moves are net changes, since a like atom can drop into the hole. Only these products were tried.", "from_this_surface": [{"leaves_as": "H₂O(g)", "its_unpaired_electrons_in_r²SCAN+rVV10": 0, "energy_eV": {"r²SCAN+rVV10": 0.92, "RPBE": 0.47, "rev-vdW-DF2": 0.83, "HSE06": 0.72}, "methods_on_the_sign": "they agree", "its_ligands": "It had 2 of its 2 ligands already.", "atoms_tried": 12, "largest_move_of_the_rest_Å": 0.77}]}, "the_modified_layer": {"about": "All in r²SCAN+rVV10, as means over each group. For the surface's own atoms, two numbers are the values before and after the modification. Bonds are judged by distance. A back bond joins two of the starting surface's atoms, other than H and terminal groups, and counts as broken once it's 25% longer or another atom has gone into it. ICOHP (more negative for a stronger covalent bond, and not a bond energy) and the bond order ICOBI come from our DFT code's own, still provisional projection, and compare only between bonds of the same elements. Bader's charges are left out where their basins are in doubt. Löwdin's depend on the projection, and show only trends.", "added_atoms": [{"atoms": "4 F, bonded to 1 Ta", "height_over_those_Å": 1.58, "Bader_charge_e": -0.7, "Löwdin_charge_e": -0.46, "F–Ta": {"length_Å": 1.914, "ICOHP_eV": -6.28, "ICOBI": 0.71}}, {"atoms": "4 H, bonded to 1 O", "height_over_those_Å": 0.53, "Bader_charge_e": 0.63, "Löwdin_charge_e": 0.43, "H–O": {"length_Å": 0.978, "range_Å": [0.96, 1.02], "ICOHP_eV": -9.05, "ICOBI": 0.74}}], "lowest_and_highest_added_atom_over_the_starting_top_Å": [-2.1, -0.67], "mean_distance_to_the_nearest_like_added_atom_Å": {"F": 3.39, "H": 3.63}, "the_surface's_atoms": [{"atoms": "4 O, bonded to 1 H of the added atoms", "rise_Å": -0.15, "Bader_charge_e": [-1.2, -1.25], "change_of_Löwdin_charge_e": 0.0, "back_bonds_an_atom": {"before": 0.5, "kept": 0.5}, "kept_back_bonds": {"to": "Ta", "length_Å": [1.927, 2.125], "ICOHP_eV": [-7.07, -4.07], "ICOBI": [0.889, 0.477]}}, {"atoms": "2 Ta, bonded to 1 F of the added atoms", "rise_Å": -0.13, "Bader_charge_e": [3.04, 3.12], "change_of_Löwdin_charge_e": 0.04, "back_bonds_an_atom": {"before": 4.5, "kept": 4.5, "new": {"O": 0.5}}, "kept_back_bonds": {"to": "O", "length_Å": [1.954, 1.983], "ICOHP_eV": [-6.49, -6.13], "ICOBI": [0.806, 0.741]}}, {"atoms": "1 lifted Ta, bonded to 2 F of the added atoms", "rise_Å": 1.74, "Bader_charge_e": [3.02, 3.12], "change_of_Löwdin_charge_e": 0.14, "back_bonds_an_atom": {"before": 5.0, "kept": 3.0, "broken": 2.0, "new": {"O": 1.0}}, "kept_back_bonds": {"to": "O", "length_Å": [1.972, 1.942], "ICOHP_eV": [-6.54, -6.73], "ICOBI": [0.834, 0.858]}}], "broken_back_bonds_in_the_cell": 3, "held_by_hydrogen_bonds_alone": {"H₂O": 2}}, "levels_eV": {"about": "The edges are the highest filled and lowest empty levels on the mesh, from the vacuum over the top face. The whole slab's are often states of its untreated back, so the upper half's take only levels with a third or more of their weight above about the starting slab's middle, and can jump by 1 eV or more as a level crosses that share. They are a thin slab's, which may be surface states, and aren't the bulk's ionisation energy or electron affinity.", "edges": {"r²SCAN+rVV10": {"before": {"whole_slab": [-7.5, -3.76], "upper_half": [-7.5, -3.62]}, "after": {"whole_slab": [-7.71, -3.95], "upper_half": [-7.73, -3.95]}}, "HSE06": {"before": {"whole_slab": [-8.31, -3.5], "upper_half": [-8.31, -3.35]}, "after": {"whole_slab": [-8.53, -3.66], "upper_half": [-8.53, -3.66]}}}, "rise_of_the_vacuum_level_over_the_held_atoms'_potential": {"r²SCAN+rVV10": 0.08, "RPBE": 0.1, "rev-vdW-DF2": 0.1, "HSE06": 0.05}}, "other_structures": {"others_that_r²SCAN+rVV10_relaxed_to_within_0.01_to_0.2_eV_a_cell": 6, "some_with_other_sites_or_bonds (which needn't be the next lowest)": [{"r²SCAN+rVV10_energy_above_this_one_eV_a_cell": 0.11, "added_atoms": "4 F bonded to 1 Ta; 4 H bonded to 1 O. Broken bonds of the surface's own: 4. New ones: 2."}, {"r²SCAN+rVV10_energy_above_this_one_eV_a_cell": 0.59, "added_atoms": "4 F bonded to 1 Ta; 4 H bonded to 1 O. Broken bonds of the surface's own: 0."}]}, "structure": {"about": "Relaxed in r²SCAN+rVV10, in Cartesian Å, and without its 67 deepest atoms.", "cell": [[11.128, 0.0, 0.0], [-0.443, 11.412, 0.0], [0.0, 0.0, 32.0]], "added": ["F 6.40 0.02 13.88", "F 7.00 4.55 13.46", "H 5.08 5.04 13.45", "F 9.43 3.75 13.31", "H 2.65 0.36 13.04", "F 3.70 7.98 12.98", "H 8.24 10.00 12.85", "H 3.08 4.96 12.45"], "others": ["H 4.16 6.28 13.52", "O 4.15 5.31 13.50", "H -0.01 2.90 13.13", "O 0.63 2.68 12.44", "H 1.59 1.32 12.33", "O 7.37 1.94 12.28", "O 2.23 0.57 12.20", "O 8.08 10.68 12.18", "H 1.77 4.01 12.14", "Ta 7.97 3.68 12.05", "Ta 6.56 0.17 12.01", "O 5.55 9.70 11.89", "O 2.33 4.75 11.80", "H 0.09 2.75 11.64", "O 4.85 0.69 11.40", "O 5.71 7.01 11.33", "Ta 4.31 8.46 11.21", "O 8.37 5.63 11.18", "O 2.92 9.82 11.00", "O 8.72 8.45 10.97", "O 0.20 6.57 10.96", "O 6.37 4.07 10.95", "O 9.35 3.12 10.73", "O 3.08 6.98 10.57", "Ta 3.34 0.15 10.30", "Ta 6.59 5.82 10.28", "H 4.23 2.82 10.20", "O 6.87 11.40 10.20", "Ta 8.28 10.15 10.18", "Ta 9.68 6.96 10.14", "Ta 1.77 5.84 10.02", "O 3.51 2.25 9.90", "O 0.79 3.89 9.83", "O 9.79 11.09 9.72", "O 1.64 0.92 9.68"]}, "run_times": ["r²SCAN+rVV10 relaxation of the starting surface in our DFT code, with other functionals' single points, 2 runs (102 atoms): 768 to 1,795 s each on 16 vCPUs (AMD EPYC, AMD EPYC 9755).", "r²SCAN+rVV10 relaxations of a gas in our DFT code, with other functionals' single points, 2 runs (2 to 3 atoms): 800 to 1,851 s each on 8 vCPUs (AMD EPYC).", "relaxations with the treatment undone, on the learned potential PET-MAD-S (1.6): 46 s on 16 vCPUs (AMD EPYC 9755).", "HSE06 single points in our DFT code, from r²SCAN+rVV10's states, 2 runs (102 to 110 atoms): 68 to 111 s each on one H100.", "basin hopping on the learned potentials PET-MAD-XS and PET-MAD-S (1.6), 3 runs (110 atoms): 1,290 to 1,934 s each on 16 vCPUs (AMD EPYC, Intel Xeon).", "random changes to structures, with no calculation: 6 s on 4 vCPUs (Intel Xeon).", "relaxations with a learned potential, and not DFT, 3 runs (110 atoms): 1 to 36 s each on one shared H100.", "r²SCAN+rVV10 relaxations of a coverage's candidates in our DFT code, with other functionals' single points, 2 runs (110 atoms): 2,212 to 8,581 s each on 16 vCPUs (AMD EPYC 9755).", "r²SCAN+rVV10 relaxations of the surfaces that products leave behind, in our DFT code, with other functionals' single points (107 atoms): 2,482 s on 16 vCPUs (AMD EPYC 9755)."]}